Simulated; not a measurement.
{"series": "Selective deposition: a layer of Hthd [2,2,6,6-tetramethyl-3,5-heptanedione (enol)] on each surface", "what_changes": "the surface", "about": "These values are gathered from the members' own records, and the series may have further members that aren't given here. A pair of members is compared in the methods that have both. The methods disagree on it if two put it in opposite orders, each by more than any stated margin, and it's otherwise too close to tell if one is within that margin. Signs are counted likewise. A percentage is null where the mean size is within the margin. Agreement between methods doesn't show that they're right.", "quantities": [{"quantity": "the energy of adding the first molecule, in eV", "methods_and_checks": [{"for": ["amorphous Al₂O₃ with 7.2 OH per nm²", "amorphous HfO₂ with 6.7 OH per nm²", "amorphous SiO₂ with 4.1 OH per nm²", "amorphous Si₃N₄ with 4.3 NH₂ and 4.3 NH per nm²"], "about": "Plane-wave PAW DFT on slabs in the DFT code, with no zero-point terms. Learned potentials proposed the packings, r²SCAN+rVV10 relaxed them, and any other method is a single point on those. Each energy is that of its own equation, and the full layer is by our own criterion. A lower packing may exist. This method's transition states missed our check against measurements: r²SCAN+rVV10 put 18 of 19, mostly of small molecules on silicon and metals, lower against the gas than experiments do, and was off by 0.38 eV on average (76% of their mean size, or 3.7 decades in a rate at 250 °C), and rev-vdW-DF2 by 0.30 eV (59%). A second check judged r²SCAN+rVV10's mean errors by pass marks that we fixed beforehand. Its measurements are mostly of small molecules, and its desorptions mostly of weakly bound ones, near 200 K. The 55 free-energy barriers to desorption from metals were 22% off, mostly too high, which passes, but is no better than guessing one value for all (rev-vdW-DF2 was 30% off, mostly too low, and misses). Without Au and Ag r²SCAN+rVV10's error is 32%, which would miss. The 31 on bare oxides and graphite were 18% off, which passes (rev-vdW-DF2 was 29% off, and misses). The 20 prefactors of desorption were 1.5 decades off, mostly too high, which only just passes, but is no better than guessing one value for all. The 16 free-energy barriers to a first reaction on metals were 26% off, mostly too low, which misses (rev-vdW-DF2 was 26% off, mostly too low, and misses). The 14 free-energy barriers to a layer's decomposition on metals were 51% off, mostly too high, which misses, and is no better than guessing one value for all (rev-vdW-DF2 was 50% off, and misses). The worst was four times too high, in a perfect layer that left its fragments no free site, and 3 more layers gave no value. The 10 chances that a precursor reacts at a collision were 4.2 decades off, too high in 8, which misses, and is no better than guessing one value for all (rev-vdW-DF2 was 4.0 decades off, too high in 8, and misses). About half of those references are our estimates from the dose that saturates a face, whereas the calculation is for its best site. The 12 chances that H₂ or CH₄ reacts at a collision with a metal were 1.6 decades off, too high in 12, which passes (rev-vdW-DF2 was 1.0 decades off, too high in 10, and passes). The 43 full layers' densities were 27% off, which misses. On metals the outcome was right for 42 of 43 molecules that react on heating, and 18 of 27 that leave whole, which misses. Another 5 of its slowest cases hadn't ended. No rate was checked for a precursor of Mo, Ru or Hf, on a native oxide, or for any precursor on a layer. These are calculated steps on ideal slabs, and no forecast of whether or where a film grows, even where the methods agree. A rule that we built on such steps called 22 of 50 published cases of selective deposition rightly (44%), where always saying “no selectivity” gets 25."}, {"for": ["bare Cu(111)", "bare Mo(110)", "bare Ru(0001)", "bare TiN(100)", "bare W(110)"], "about": "Plane-wave PAW DFT on slabs in the DFT code, with no zero-point terms. Learned potentials proposed the packings, r²SCAN+rVV10 relaxed them, and any other method is a single point on those. Each energy is that of its own equation, and the full layer is by our own criterion. A lower packing may exist. This method's transition states missed our check against measurements: r²SCAN+rVV10 put 18 of 19, mostly of small molecules on silicon and metals, lower against the gas than experiments do, and was off by 0.38 eV on average (76% of their mean size, or 3.7 decades in a rate at 250 °C), and rev-vdW-DF2 by 0.30 eV (59%). A second check judged r²SCAN+rVV10's mean errors by pass marks that we fixed beforehand. Its measurements are mostly of small molecules, and its desorptions mostly of weakly bound ones, near 200 K. The 55 free-energy barriers to desorption from metals were 22% off, mostly too high, which passes, but is no better than guessing one value for all (rev-vdW-DF2 was 30% off, mostly too low, and misses). Without Au and Ag r²SCAN+rVV10's error is 32%, which would miss. The 31 on bare oxides and graphite were 18% off, which passes (rev-vdW-DF2 was 29% off, and misses). The 20 prefactors of desorption were 1.5 decades off, mostly too high, which only just passes, but is no better than guessing one value for all. The 16 free-energy barriers to a first reaction on metals were 26% off, mostly too low, which misses (rev-vdW-DF2 was 26% off, mostly too low, and misses). The 14 free-energy barriers to a layer's decomposition on metals were 51% off, mostly too high, which misses, and is no better than guessing one value for all (rev-vdW-DF2 was 50% off, and misses). The worst was four times too high, in a perfect layer that left its fragments no free site, and 3 more layers gave no value. The 10 chances that a precursor reacts at a collision were 4.2 decades off, too high in 8, which misses, and is no better than guessing one value for all (rev-vdW-DF2 was 4.0 decades off, too high in 8, and misses). About half of those references are our estimates from the dose that saturates a face, whereas the calculation is for its best site. The 12 chances that H₂ or CH₄ reacts at a collision with a metal were 1.6 decades off, too high in 12, which passes (rev-vdW-DF2 was 1.0 decades off, too high in 10, and passes). The 43 full layers' densities were 27% off, which misses. On metals the outcome was right for 42 of 43 molecules that react on heating, and 18 of 27 that leave whole, which misses. Another 5 of its slowest cases hadn't ended. No rate was checked for a precursor of Mo, Ru or Hf, on a native oxide, or for any precursor on a layer. The agreement is also counted without RPBE, for lack of a dispersion term. These are calculated steps on ideal slabs, and no forecast of whether or where a film grows, even where the methods agree. A rule that we built on such steps called 22 of 50 published cases of selective deposition rightly (44%), where always saying “no selectivity” gets 25."}], "members": [{"member": "amorphous Al₂O₃ with 7.2 OH per nm²", "note": "Hthd + OH* → C₁₁H₁₉O₂* + H₂O, up to 1.8 per nm².", "r²SCAN+rVV10": -0.89, "rev-vdW-DF2": -0.76, "optB88-vdW": -1.08, "HSE06-D3(BJ)": -0.99, "ωB97M-V": -1.05}, {"member": "amorphous HfO₂ with 6.7 OH per nm²", "note": "Hthd + OH* → C₁₁H₁₉O₂* + H₂O, up to 1.7 per nm².", "r²SCAN+rVV10": -0.89, "rev-vdW-DF2": -0.72, "optB88-vdW": -0.99, "HSE06-D3(BJ)": -0.93, "ωB97M-V": -1.01}, {"member": "amorphous SiO₂ with 4.1 OH per nm²", "note": "Hthd + OH* → C₁₁H₁₉O₂* + H₂O, up to 1.4 per nm². Its own record lists a doubt.", "r²SCAN+rVV10": -0.32, "rev-vdW-DF2": -0.19, "optB88-vdW": -0.5, "HSE06-D3(BJ)": -0.35, "ωB97M-V": -0.47}, {"member": "amorphous Si₃N₄ with 4.3 NH₂ and 4.3 NH per nm²", "note": "Hthd + NH₂* → C₁₁H₁₉O₂* + NH₃, up to 1.7 per nm². Its own record lists a doubt.", "r²SCAN+rVV10": -0.5, "rev-vdW-DF2": -0.41, "optB88-vdW": -0.69, "HSE06-D3(BJ)": -0.6, "ωB97M-V": -0.7}, {"member": "bare Cu(111)", "note": "Hthd → C₁₁H₁₉O₂* + ½ H₂ (scission of its O–H bond), up to 1.3 per nm².", "r²SCAN+rVV10": -1.0, "rev-vdW-DF2": -0.41, "optB88-vdW": -0.68, "RPBE": 1.52}, {"member": "bare Mo(110)", "note": "Hthd → C₁₁H₁₉O₂* + ½ H₂ (scission of its O–H bond), up to 1.3 per nm².", "r²SCAN+rVV10": -3.84, "rev-vdW-DF2": -3.44, "optB88-vdW": -3.49, "RPBE": -0.7}, {"member": "bare Ru(0001)", "note": "Hthd → C₁₁H₁₉O₂* + ½ H₂ (scission of its O–H bond), up to 1.9 per nm².", "r²SCAN+rVV10": -2.43, "rev-vdW-DF2": -1.93, "optB88-vdW": -1.91, "RPBE": 1.03}, {"member": "bare TiN(100)", "note": "Hthd → C₁₁H₁₉O₂* + ½ H₂ (scission of its O–H bond at the face's N), up to 1.7 per nm².", "r²SCAN+rVV10": -2.57, "rev-vdW-DF2": -2.17, "optB88-vdW": -2.51, "RPBE": -0.73}, {"member": "bare W(110)", "note": "Hthd → C₁₁H₁₉O₂* + ½ H₂ (scission of its O–H bond), up to 1.3 per nm². Its own record lists a doubt.", "r²SCAN+rVV10": -3.69, "rev-vdW-DF2": -3.2, "optB88-vdW": -3.23, "RPBE": -0.48}], "agreement": {"margin": 0.03, "all methods but RPBE": {"on_each_member's_sign": {"agree": 9, "disagree": 0}, "on_each_pair's_order": {"agree": 32, "disagree": 2, "too_close_to_tell": 2}}, "all methods": {"on_each_member's_sign": {"agree": 7, "disagree": 2}, "on_each_pair's_order": {"agree": 30, "disagree": 3, "too_close_to_tell": 3}}, "rev-vdW-DF2 against r²SCAN+rVV10": {"on_each_member's_sign": {"agree": 9, "disagree": 0}, "on_each_pair's_order": {"agree": 32, "disagree": 2, "too_close_to_tell": 2}, "mean_difference": 0.322, "mean_absolute_difference_as_percent_of_the_mean_size": 18.0, "mean_absolute_difference_in_changes_between_members_as_percent_of_their_mean_size": 14.2}, "optB88-vdW against r²SCAN+rVV10": {"on_each_member's_sign": {"agree": 9, "disagree": 0}, "on_each_pair's_order": {"agree": 32, "disagree": 2, "too_close_to_tell": 2}, "mean_difference": 0.117, "mean_absolute_difference_as_percent_of_the_mean_size": 14.7, "mean_absolute_difference_in_changes_between_members_as_percent_of_their_mean_size": 22.0}, "HSE06-D3(BJ) against r²SCAN+rVV10": {"on_each_member's_sign": {"agree": 4, "disagree": 0}, "on_each_pair's_order": {"agree": 5, "disagree": 0, "too_close_to_tell": 1}, "mean_difference": -0.0675, "mean_absolute_difference_as_percent_of_the_mean_size": 10.4, "mean_absolute_difference_in_changes_between_members_as_percent_of_their_mean_size": 12.9}, "ωB97M-V against r²SCAN+rVV10": {"on_each_member's_sign": {"agree": 4, "disagree": 0}, "on_each_pair's_order": {"agree": 5, "disagree": 0, "too_close_to_tell": 1}, "mean_difference": -0.157, "mean_absolute_difference_as_percent_of_the_mean_size": 24.2, "mean_absolute_difference_in_changes_between_members_as_percent_of_their_mean_size": 11.9}, "RPBE against r²SCAN+rVV10": {"on_each_member's_sign": {"agree": 3, "disagree": 2}, "on_each_pair's_order": {"agree": 8, "disagree": 1, "too_close_to_tell": 1}, "mean_difference": 2.83, "mean_absolute_difference_as_percent_of_the_mean_size": 104.7, "mean_absolute_difference_in_changes_between_members_as_percent_of_their_mean_size": 56.6}}}, {"quantity": "the mean energy of adding a molecule, up to the full layer, in eV", "methods_and_checks": [{"for": ["amorphous Al₂O₃ with 7.2 OH per nm²", "amorphous HfO₂ with 6.7 OH per nm²", "amorphous SiO₂ with 4.1 OH per nm²", "amorphous Si₃N₄ with 4.3 NH₂ and 4.3 NH per nm²"], "about": "Plane-wave PAW DFT on slabs in the DFT code, with no zero-point terms. Learned potentials proposed the packings, r²SCAN+rVV10 relaxed them, and any other method is a single point on those. Each energy is that of its own equation, and the full layer is by our own criterion. A lower packing may exist. This method's transition states missed our check against measurements: r²SCAN+rVV10 put 18 of 19, mostly of small molecules on silicon and metals, lower against the gas than experiments do, and was off by 0.38 eV on average (76% of their mean size, or 3.7 decades in a rate at 250 °C), and rev-vdW-DF2 by 0.30 eV (59%). A second check judged r²SCAN+rVV10's mean errors by pass marks that we fixed beforehand. Its measurements are mostly of small molecules, and its desorptions mostly of weakly bound ones, near 200 K. The 55 free-energy barriers to desorption from metals were 22% off, mostly too high, which passes, but is no better than guessing one value for all (rev-vdW-DF2 was 30% off, mostly too low, and misses). Without Au and Ag r²SCAN+rVV10's error is 32%, which would miss. The 31 on bare oxides and graphite were 18% off, which passes (rev-vdW-DF2 was 29% off, and misses). The 20 prefactors of desorption were 1.5 decades off, mostly too high, which only just passes, but is no better than guessing one value for all. The 16 free-energy barriers to a first reaction on metals were 26% off, mostly too low, which misses (rev-vdW-DF2 was 26% off, mostly too low, and misses). The 14 free-energy barriers to a layer's decomposition on metals were 51% off, mostly too high, which misses, and is no better than guessing one value for all (rev-vdW-DF2 was 50% off, and misses). The worst was four times too high, in a perfect layer that left its fragments no free site, and 3 more layers gave no value. The 10 chances that a precursor reacts at a collision were 4.2 decades off, too high in 8, which misses, and is no better than guessing one value for all (rev-vdW-DF2 was 4.0 decades off, too high in 8, and misses). About half of those references are our estimates from the dose that saturates a face, whereas the calculation is for its best site. The 12 chances that H₂ or CH₄ reacts at a collision with a metal were 1.6 decades off, too high in 12, which passes (rev-vdW-DF2 was 1.0 decades off, too high in 10, and passes). The 43 full layers' densities were 27% off, which misses. On metals the outcome was right for 42 of 43 molecules that react on heating, and 18 of 27 that leave whole, which misses. Another 5 of its slowest cases hadn't ended. No rate was checked for a precursor of Mo, Ru or Hf, on a native oxide, or for any precursor on a layer. These are calculated steps on ideal slabs, and no forecast of whether or where a film grows, even where the methods agree. A rule that we built on such steps called 22 of 50 published cases of selective deposition rightly (44%), where always saying “no selectivity” gets 25."}, {"for": ["bare Cu(111)", "bare Mo(110)", "bare Ru(0001)", "bare TiN(100)", "bare W(110)"], "about": "Plane-wave PAW DFT on slabs in the DFT code, with no zero-point terms. Learned potentials proposed the packings, r²SCAN+rVV10 relaxed them, and any other method is a single point on those. Each energy is that of its own equation, and the full layer is by our own criterion. A lower packing may exist. This method's transition states missed our check against measurements: r²SCAN+rVV10 put 18 of 19, mostly of small molecules on silicon and metals, lower against the gas than experiments do, and was off by 0.38 eV on average (76% of their mean size, or 3.7 decades in a rate at 250 °C), and rev-vdW-DF2 by 0.30 eV (59%). A second check judged r²SCAN+rVV10's mean errors by pass marks that we fixed beforehand. Its measurements are mostly of small molecules, and its desorptions mostly of weakly bound ones, near 200 K. The 55 free-energy barriers to desorption from metals were 22% off, mostly too high, which passes, but is no better than guessing one value for all (rev-vdW-DF2 was 30% off, mostly too low, and misses). Without Au and Ag r²SCAN+rVV10's error is 32%, which would miss. The 31 on bare oxides and graphite were 18% off, which passes (rev-vdW-DF2 was 29% off, and misses). The 20 prefactors of desorption were 1.5 decades off, mostly too high, which only just passes, but is no better than guessing one value for all. The 16 free-energy barriers to a first reaction on metals were 26% off, mostly too low, which misses (rev-vdW-DF2 was 26% off, mostly too low, and misses). The 14 free-energy barriers to a layer's decomposition on metals were 51% off, mostly too high, which misses, and is no better than guessing one value for all (rev-vdW-DF2 was 50% off, and misses). The worst was four times too high, in a perfect layer that left its fragments no free site, and 3 more layers gave no value. The 10 chances that a precursor reacts at a collision were 4.2 decades off, too high in 8, which misses, and is no better than guessing one value for all (rev-vdW-DF2 was 4.0 decades off, too high in 8, and misses). About half of those references are our estimates from the dose that saturates a face, whereas the calculation is for its best site. The 12 chances that H₂ or CH₄ reacts at a collision with a metal were 1.6 decades off, too high in 12, which passes (rev-vdW-DF2 was 1.0 decades off, too high in 10, and passes). The 43 full layers' densities were 27% off, which misses. On metals the outcome was right for 42 of 43 molecules that react on heating, and 18 of 27 that leave whole, which misses. Another 5 of its slowest cases hadn't ended. No rate was checked for a precursor of Mo, Ru or Hf, on a native oxide, or for any precursor on a layer. The agreement is also counted without RPBE, for lack of a dispersion term. These are calculated steps on ideal slabs, and no forecast of whether or where a film grows, even where the methods agree. A rule that we built on such steps called 22 of 50 published cases of selective deposition rightly (44%), where always saying “no selectivity” gets 25."}], "members": [{"member": "amorphous Al₂O₃ with 7.2 OH per nm²", "note": "Hthd + OH* → C₁₁H₁₉O₂* + H₂O, up to 1.8 per nm².", "r²SCAN+rVV10": -0.86, "rev-vdW-DF2": -0.74, "optB88-vdW": -1.12, "HSE06-D3(BJ)": -0.94, "ωB97M-V": -1.02}, {"member": "amorphous HfO₂ with 6.7 OH per nm²", "note": "Hthd + OH* → C₁₁H₁₉O₂* + H₂O, up to 1.7 per nm².", "r²SCAN+rVV10": -0.85, "rev-vdW-DF2": -0.65, "optB88-vdW": -1.02, "HSE06-D3(BJ)": -0.95, "ωB97M-V": -1.05}, {"member": "amorphous SiO₂ with 4.1 OH per nm²", "note": "Hthd + OH* → C₁₁H₁₉O₂* + H₂O, up to 1.4 per nm². Its own record lists a doubt.", "r²SCAN+rVV10": -0.19, "rev-vdW-DF2": -0.09, "optB88-vdW": -0.45, "HSE06-D3(BJ)": -0.24, "ωB97M-V": -0.37}, {"member": "amorphous Si₃N₄ with 4.3 NH₂ and 4.3 NH per nm²", "note": "Hthd + NH₂* → C₁₁H₁₉O₂* + NH₃, up to 1.7 per nm². Its own record lists a doubt.", "r²SCAN+rVV10": -0.47, "rev-vdW-DF2": -0.38, "optB88-vdW": -0.77, "HSE06-D3(BJ)": -0.54, "ωB97M-V": -0.73}, {"member": "bare Cu(111)", "note": "Hthd → C₁₁H₁₉O₂* + ½ H₂ (scission of its O–H bond), up to 1.3 per nm².", "r²SCAN+rVV10": -0.92, "rev-vdW-DF2": -0.38, "optB88-vdW": -0.7, "RPBE": 1.65}, {"member": "bare Mo(110)", "note": "Hthd → C₁₁H₁₉O₂* + ½ H₂ (scission of its O–H bond), up to 1.3 per nm².", "r²SCAN+rVV10": -3.82, "rev-vdW-DF2": -3.43, "optB88-vdW": -3.53, "RPBE": -0.54}, {"member": "bare Ru(0001)", "note": "Hthd → C₁₁H₁₉O₂* + ½ H₂ (scission of its O–H bond), up to 1.9 per nm².", "r²SCAN+rVV10": -1.66, "rev-vdW-DF2": -1.18, "optB88-vdW": -1.34, "RPBE": 2.03}, {"member": "bare TiN(100)", "note": "Hthd → C₁₁H₁₉O₂* + ½ H₂ (scission of its O–H bond at the face's N), up to 1.7 per nm².", "r²SCAN+rVV10": -2.65, "rev-vdW-DF2": -2.23, "optB88-vdW": -2.7, "RPBE": -0.17}, {"member": "bare W(110)", "note": "Hthd → C₁₁H₁₉O₂* + ½ H₂ (scission of its O–H bond), up to 1.3 per nm². Its own record lists a doubt.", "r²SCAN+rVV10": -3.71, "rev-vdW-DF2": -3.22, "optB88-vdW": -3.31, "RPBE": -0.35}], "agreement": {"margin": 0.03, "all methods but RPBE": {"on_each_member's_sign": {"agree": 9, "disagree": 0}, "on_each_pair's_order": {"agree": 32, "disagree": 3, "too_close_to_tell": 1}}, "all methods": {"on_each_member's_sign": {"agree": 7, "disagree": 2}, "on_each_pair's_order": {"agree": 31, "disagree": 4, "too_close_to_tell": 1}}, "rev-vdW-DF2 against r²SCAN+rVV10": {"on_each_member's_sign": {"agree": 9, "disagree": 0}, "on_each_pair's_order": {"agree": 32, "disagree": 2, "too_close_to_tell": 2}, "mean_difference": 0.314, "mean_absolute_difference_as_percent_of_the_mean_size": 18.7, "mean_absolute_difference_in_changes_between_members_as_percent_of_their_mean_size": 13.7}, "optB88-vdW against r²SCAN+rVV10": {"on_each_member's_sign": {"agree": 9, "disagree": 0}, "on_each_pair's_order": {"agree": 32, "disagree": 3, "too_close_to_tell": 1}, "mean_difference": 0.0211, "mean_absolute_difference_as_percent_of_the_mean_size": 15.0, "mean_absolute_difference_in_changes_between_members_as_percent_of_their_mean_size": 21.1}, "HSE06-D3(BJ) against r²SCAN+rVV10": {"on_each_member's_sign": {"agree": 4, "disagree": 0}, "on_each_pair's_order": {"agree": 5, "disagree": 0, "too_close_to_tell": 1}, "mean_difference": -0.075, "mean_absolute_difference_as_percent_of_the_mean_size": 12.7, "mean_absolute_difference_in_changes_between_members_as_percent_of_their_mean_size": 6.7}, "ωB97M-V against r²SCAN+rVV10": {"on_each_member's_sign": {"agree": 4, "disagree": 0}, "on_each_pair's_order": {"agree": 5, "disagree": 0, "too_close_to_tell": 1}, "mean_difference": -0.2, "mean_absolute_difference_as_percent_of_the_mean_size": 33.8, "mean_absolute_difference_in_changes_between_members_as_percent_of_their_mean_size": 13.4}, "RPBE against r²SCAN+rVV10": {"on_each_member's_sign": {"agree": 3, "disagree": 2}, "on_each_pair's_order": {"agree": 9, "disagree": 1}, "mean_difference": 3.08, "mean_absolute_difference_as_percent_of_the_mean_size": 120.5, "mean_absolute_difference_in_changes_between_members_as_percent_of_their_mean_size": 40.9}}}]}